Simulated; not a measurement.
{"formula": "MgZnPdO4", "space_group": "Imma", "property": "band gap", "method": {"name": "HSE06, without phonons or spin–orbit coupling, but for the values that name the coupling", "program": "dft", "known_error": "We have no test on such crystals, and in our tests on nine compounds of Pd, Pt or Ir without moments, none an oxide, fluoride or chloride, HSE06 missed the measured gap by 0.3 eV on average, either way."}, "notes": ["Coordinates of k are in the reciprocal axes of the conventional cell."], "values": {"band_gap_eV": 2.4, "gap_type": "direct", "valence_top_at": "zone-boundary point k = (0, 0, 1)", "conduction_bottom_at": "zone-boundary point k = (0, 0, 1)", "least_direct_gap_eV": 2.4, "band_gap_with_spin_orbit_eV": 2.41}, "structure": {"cell": {"a": 5.909, "b": 6.044, "c": 8.466}, "sites": [["Mg", "4c", 0.25, 0.25, 0.25], ["Zn", "4e", 0, 0.25, 0.6468], ["Pd", "4a", 0, 0, 0], ["O", "8h", 0, 0.0209, 0.2368], ["O", "8i", 0.2274, 0.25, 0.0026]], "relaxed_in": "r²SCAN", "starting_structure": "a calculated one from the Alexandria database"}, "ground_state": {"method": "r²SCAN", "program": "dft", "energy_above_hull_meV_per_atom": 0, "band_gap_eV": 1.06, "magnetic_order": "none"}, "notes_on_the_results": {"notes": ["The gap with spin–orbit coupling is HSE06's, plus the 0.01 eV that the coupling adds to the gap in r²SCAN on this structure."]}, "run_times": {"this_property": ["HSE06 single point with band energies (14 atoms, 5×5×5 k-mesh, bands at 5 k-points): 33 s on 16 vCPUs (AMD EPYC).", "r²SCAN+SOC single point with band energies (14 atoms, 4×4×4 k-mesh, with a search for the band edges over many further k-points): 9 s on 16 vCPUs (AMD EPYC).", "Together these used 11 vCPU-minutes.", "Of these, the runs added for a study of the band edges with spin–orbit coupling (methods run: r²SCAN+SOC) used 2.4 vCPU-minutes.", "A calculation may also rest on runs that weren't added for it."]}}